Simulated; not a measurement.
{"material": "amorphous Si₆₉Mg₃₁ oxynitride with 64% N", "nominal_atomic_percent": {"Mg": 13.59, "N": 35.93, "O": 20.21, "Si": 30.26}, "how_its_cells_were_made": "The learned potential PET-MAD-S 1.6 cooled 6 melts of about 100 atoms (starting temperature 3500 to 4000 K) at 78 to 89 K/ps, with its pressure corrected to DFT's, to 45% of their starting temperature, and then to 300 K in a few ps. VASP, in r²SCAN+rVV10 without spin, then relaxed each glass's atoms and volume at 0 K. Springs kept the hot anions from pairing. So fast a quench leaves more disorder than a real glass has, and the composition may really crystallise or unmix.", "cell": "Number 1 of 6. One cell's values scatter about the glass's.", "atoms_in_the_cell": {"Mg": 14, "N": 36, "O": 20, "Si": 30}, "structure": {"method": "A learned potential's quench, last relaxed in r²SCAN+rVV10 by our DFT code.", "cubic_cell_side_angstrom": 10.573, "positions_angstrom": {"Mg": [[10.08, 4.99, 6.5], [2.19, 6.63, 7.71], [0.01, 3.86, 3.05], [10.37, 8.86, 8.11], [4.63, 4.68, 7.82], [7.87, 6.48, 3.85], [10.5, 2.08, 8.01], [1.7, 0.46, 5.3], [3.61, 9.84, 2.22], [5.31, 2.03, 9.64], [7.11, 10.21, 1.15], [10.11, 3.96, 9.94], [8.11, 5.64, 8.63], [4.75, 5.28, 3.13]], "N": [[8.03, 6.04, 5.96], [0.62, 4.21, 4.94], [7.47, 2.17, 3.32], [1.48, 8.23, 9.09], [3.36, 5.31, 9.24], [6.58, 4.6, 7.84], [1.44, 1.93, 6.71], [5.4, 1.36, 5.08], [0.91, 1.11, 1.07], [4.76, 2.83, 2.84], [5.65, 8.98, 2.25], [8.35, 0.63, 4.97], [9.15, 5.43, 2.66], [8.92, 8.57, 6.3], [6.65, 7.77, 7.93], [1.81, 4.57, 7.3], [0.65, 6.86, 5.87], [7.42, 3.21, 5.92], [3.94, 4.76, 1.37], [2.5, 9.19, 0.67], [7.05, 1.84, 8.52], [10.38, 7.57, 1.07], [1.3, 3.02, 9.62], [3.01, 5.45, 4.81], [2.78, 0.84, 3.48], [3.77, 2.73, 8.26], [7.39, 7.87, 0.37], [2.38, 0.5, 9.12], [9.07, 7.64, 9.07], [8.89, 0.33, 1.88], [9.23, 3.79, 8.04], [9.58, 3.13, 1.26], [0.25, 9.76, 5.39], [8.77, 5.42, 10.55], [9.39, 0.28, 7.64], [4.11, 7.23, 6.85]], "O": [[5.51, 5.28, 5.31], [6.93, 3.95, 1.45], [6.15, 1.45, 0.89], [4.5, 9.56, 4.59], [3.2, 2.92, 5.17], [3.41, 2.07, 0.56], [6.41, 6.42, 2.52], [6.73, 8.08, 4.9], [1.08, 6.27, 3.17], [7.45, 10.01, 9.54], [1.95, 3.13, 2.46], [4.2, 9.02, 8.93], [9.59, 7.74, 3.78], [4.49, 7.21, 3.97], [3.37, 0.29, 6.56], [9.39, 1.25, 9.91], [2.12, 6.5, 0.64], [10.56, 1.67, 3.53], [5.64, 9.75, 6.91], [4.8, 7.02, 0.38]], "Si": [[1.43, 1.53, 2.64], [9.31, 10.27, 6.05], [8.87, 1.1, 3.36], [3.58, 5.89, 0.22], [2.79, 1.44, 7.67], [6.02, 7.49, 1.35], [7.64, 3.2, 7.72], [6.35, 2.55, 2.08], [10.3, 8.14, 5.27], [6.85, 4.82, 6.15], [10.24, 6.75, 2.59], [3.46, 3.27, 1.73], [1.4, 5.76, 4.73], [5.5, 8.48, 3.87], [7.56, 8.38, 9.27], [8.25, 0.71, 8.82], [1.81, 3.48, 5.97], [2.7, 9.41, 9.56], [5.03, 8.38, 7.68], [2.47, 3.92, 8.73], [7.54, 7.64, 6.35], [7.08, 1.87, 4.95], [8.5, 4.46, 1.37], [1.4, 7.91, 0.29], [1.95, 1.64, 10.38], [4.03, 2.0, 4.15], [4.8, 10.56, 5.83], [4.17, 6.41, 5.39], [9.76, 1.45, 0.93], [9.02, 7.09, 0.12]]}}, "density": {"method": "The volume that VASP's r²SCAN+rVV10 gave after the learned potential's quench.", "known_error": "It was 4% from the measured density (root mean square) in 45 oxide glasses and dense films.", "g_per_cm3": 2.82}, "thermal_conductivity": {"method": "Calculated by the harmonic theory of Allen and Feldman, in r²SCAN+rVV10 without spin, by our plane-wave PAW DFT code. That relaxed the cell's atoms again at its volume, to 0.003 eV/Å, and found its force constants by perturbation theory, at 500 eV and Γ. They were interpolated to 4×4×4 wavevectors, with the long-ranged forces of the Born charges. A mode's diffusivity sums its couplings to the others by the heat flux, and we gave that sum's delta function a Gaussian's standard deviation of 1.6 meV, which is four spacings of the lower half of the modes. The modes have Bose–Einstein statistics, and the structure is frozen at every temperature. Anharmonicity, the long free paths of sound waves, any electrons' heat and a film's interfaces are left out.", "known_error": "It usually reads low, and it failed its check on films. For about 55 bulk oxide glasses at room temperature, it gave a median 0.8 of the measured value, and 0.65 to 1.1 for eight in ten. About a quarter of those were measured as diffusivities, which we multiplied by our own heat capacities. For 19 oxide and nitride films the median was 0.8 too, but that range was 0.5 to 1.6, and it predicted the changes between one laboratory's films no better than assuming none. In–Zn and In–Ga–Zn oxides read 0.45 to 0.75, and no oxide of Hf or Zr could be checked. Other temperatures are nearly unchecked, and the cold values can be much lower still, as Si₃N₄'s was at 100 K.", "cautions": ["Some of these results are doubtful; see the notes after them."], "at_300_k_w_per_m_k": 1.2, "along_x_y_and_z_at_300_k_w_per_m_k": [1.13, 1.2, 1.25], "by_temperature_w_per_m_k": {"100 K": 0.49, "150 K": 0.755, "200 K": 0.948, "250 K": 1.09, "300 K": 1.2, "400 K": 1.34, "500 K": 1.42, "600 K": 1.48}, "notes_on_the_results": {"cautions": ["In this cell, halving or doubling the Gaussian changes the value at 100 K by 10%."]}}, "dielectric_response": {"method": "Perturbation theory in r²SCAN+rVV10 by our DFT code, on a shifted 2×2×2 mesh, with the ions' part from the harmonic modes at Γ. One soft mode can dominate that part in a cell.", "known_error": "These weren't themselves checked against measurements. In 356 oxide cells both constants were a median 2% above those of a method in VASP, whose static constant erred by about 25% against measured oxides. That one was 1.6 to 1.8 times too high for five of nine films with much La or Zr, and only 0.4 to 0.6 of the four highest measured constants, those of Nb₂O₅, SrTa₂O₆, LaLuO₃ and a bismuth borate.", "electronic_dielectric_constant": 3.38, "static_dielectric_constant": 8.6, "mean_born_charges_e": {"Mg": 2.02, "N": -2.26, "O": -1.99, "Si": 3.1}}, "run_times": ["r²SCAN+rVV10 relaxation, perturbation theory with a field and Allen–Feldman sums in our DFT code (100 atoms): 344 s on 16 vCPUs (AMD EPYC)."]}